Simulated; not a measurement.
{"formula": "FeP2", "space_group": "Pnnm", "property": "quasiparticle band gap", "method": {"name": "G₀W₀ from r²SCAN with the DFT code's correction for the incomplete basis, without phonons or spin–orbit coupling", "program": "The DFT code, with the basis correction from", "known_error": "In our tests on 9 compounds of Fe, Co or Ni, G₀W₀ from r²SCAN with the basis correction and the self-energy's diagonal alone missed 9 measured band gaps by 0.3 eV on average (by 35% in the median) and by 0.4 at worst, and was too wide in 8 and too narrow in 1. Spin–orbit coupling was included in 7 of those tests."}, "notes": ["If the gap lies between d levels of Fe, it is among the least sure in GW, and can change by over 0.5 eV with the functional that GW starts from.", "Coordinates of k are in the reciprocal axes of the conventional cell."], "caution": "Some of these results are doubtful; see the notes after them.", "structure": {"cell": {"a": 4.928, "b": 5.633, "c": 2.718}, "sites": [["Fe", "2a", 0, 0, 0], ["P", "4g", 0.1713, 0.3692, 0]], "relaxed_in": "r²SCAN", "starting_structure": "a calculated one from the Materials Project"}, "values": {"band_gap_eV": 0.75, "gap_type": "indirect", "valence_top_at": "Γ", "conduction_bottom_at": "near k = (0, 0, 0.25)", "least_direct_gap_eV": 0.97, "least_direct_gap_at": "near k = (0, 0.25, 0.27)", "numerical_error_eV": 0.28, "quasiparticle_weight_at_valence_top": 0.67, "quasiparticle_weight_at_conduction_bottom": 0.7, "gap_between_the_same_states_in_r²SCAN_eV": 0.76, "gap_between_the_same_states_with_bare_exchange_eV": null}, "measured": ["The measured band gap is 0.37 eV, at an unstated temperature, taken here to be of the form with space group Pnnm (quoted by Wu et al., Journal of Physics: Condensed Matter, 2009).", "A measured gap includes the effects of vibrations and of spin–orbit coupling, which usually narrow it, and an optical one is lower again by the exciton's binding. Where the gap is indirect, a value that isn't said to be direct or indirect may be the lowest direct gap.", "Measured: band gap 0.37 eV.", "Measured: band gap 0.4 eV (C18)."], "ground_state": {"method": "r²SCAN", "program": "dft", "energy_above_hull_meV_per_atom": 0, "band_gap_eV": 0.67, "magnetic_order": "none"}, "notes_on_the_results": {"notes": ["In r²SCAN the valence-band top is at a point near k = (0, 0.45, 0.22), where G₀W₀'s band is too near its own top to tell which is higher.", "On 180 k-points, with the screening and the empty bands cut off at 100 eV, G₀W₀'s gap is an unconverged 0.72 eV between the final edge states. Extrapolating the mesh, from 64 and 180 points, changes that by 0.00 eV. The DFT code's own correction for the incomplete basis, taken from two further runs on that finer mesh, one without it and one with it and with the program's own choice of bands and screening cutoff, changes it by +0.03 eV. An edge lies between the mesh's points, where the correction is interpolated. The numerical error is about ±0.28 eV, mostly from the basis. The basis's share of that error isn't measured for this crystal, but is taken as 40% of the correction, and at least 0.25 eV.", "An edge lies at a k-point that only the coarser mesh has, so the gap with bare exchange isn't given.", "The compact d levels of Fe converge very slowly with the basis in GW, so where they form a band edge, the gap rests on the DFT code's correction for that basis, and may be off by a few tenths of an eV.", "As is usual, this G₀W₀ takes only the self-energy's diagonal, and linearises the quasiparticle equation. The weights Z are from the runs without the basis correction.", "The DFT code gives the quasiparticle levels and their correction for the basis, and our own scripts extrapolate them in k-points and interpolate them onto a denser mesh of k-points."]}, "run_times": {"this_property": ["G₀W₀@r²SCAN quasiparticle energies with their ground state (6 atoms, 64 k-points, 197 bands, 100 eV screening cutoff): 18 s on 4 vCPUs (AMD EPYC).", "G₀W₀@r²SCAN quasiparticle energies with their ground state (6 atoms, 180 k-points, 197 bands, 100 eV screening cutoff): 15 s on 16 vCPUs (AMD EPYC).", "r²SCAN single point with band energies (6 atoms, 320 k-points, bands at 54 k-points): 6 s on 4 vCPUs (AMD EPYC).", "G₀W₀@r²SCAN quasiparticle energies without the basis correction, with their ground state (6 atoms, 180 k-points, 197 bands, 100 eV screening cutoff): 47 s on 4 vCPUs (Intel Xeon).", "G₀W₀@r²SCAN quasiparticle energies with the basis correction, with their ground state (6 atoms, 180 k-points, 139 bands, 100 eV screening cutoff): 47 s on 4 vCPUs (Intel Xeon).", "Together these used 12 vCPU-minutes."]}}